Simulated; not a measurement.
{"formula": "Ba3Ga4", "space_group": "Immm", "property": "Bader charges", "method": {"name": "r²SCAN, with Bader's analysis of the density", "program": "our DFT code", "known_error": "In our tests on over 100 crystals, our DFT code's and VASP's mean charges of an element differed by 0.01 e in the median, and by about 0.3 e at most, in perchlorates, where our DFT code's match a calculation with all the electrons."}, "notes": ["Sites are numbered by element in the order of the structure's list, and are given only where an element's atoms differ by 0.05 e or more.", "A Bader charge is not an oxidation state: in a salt it's usually smaller, and in an alloy it also counts how the atoms share the space.", "Our own script averages the atoms' charges, and gives any maximum of the density on a bond between two like atoms of a non-metal or metalloid to those atoms.", "Electrons between the atoms, as in an electride, count as an atom's unless the density has a maximum there."], "caution": "The crystal's structure or ground state is in some doubt; see the notes after the results.", "values": {"mean_charges_e": {"Ba": 1.14, "Ga": -0.86}, "charges_of_unlike_sites_e": {"Ba1": 1.22, "Ba2": 1.11, "Ga1": -0.65, "Ga2": -1.06}, "mean_basin_volumes_Å3": {"Ba": 32.8, "Ga": 32.7}}, "structure": {"cell": {"a": 4.458, "b": 5.116, "c": 20.091}, "sites": [["Ba", "2a", 0, 0, 0], ["Ba", "4j", 0.5, 0, 0.1822], ["Ga", "4i", 0, 0, 0.4351], ["Ga", "4j", 0.5, 0, 0.3716]], "relaxed_in": "r²SCAN", "starting_structure": "a calculated one from the Alexandria database"}, "ground_state": {"method": "r²SCAN", "program": "our DFT code", "energy_above_hull_meV_per_atom": 31, "magnetic_order": "ferromagnetic", "kind_of_order_is_decided_in_this_method": false}, "notes_on_the_results": {"notes": ["The remaining notes are on the crystal's structure and ground state.", "The magnetic order is undecided, since the lowest states are too close to rank with confidence. DFT often gives a metal weak moments that the real one lacks, so this one's may not be real."]}, "run_times": {"this_property": ["Our DFT code, r²SCAN single point with Bader charges (7 atoms, 384 k-points, spin-polarised): 36 s on 16 vCPUs (AMD EPYC)."]}}